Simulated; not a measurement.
{"formula": "Cd2Re2O7", "space_group": "Fd-3m", "property": "sound speeds, the Debye temperature, and rough estimates of the thermal conductivity", "method": {"name": "Christoffel's equation for sound, starting from the crystal as relaxed in rVV10", "program": "VASP 6.6.1", "in_general": "The elastic constants, from strained cells in the ground state's own method, give the speeds and the Debye temperature. Cahill's model gives the conductivity of a glass, and Slack's formula a rough one for the crystal, with no scattering calculated and the anharmonicity guessed from Poisson's ratio. In our test on 51 measured crystals, with r²SCAN's elastic constants, Slack's was typically off by a factor of 2.6, either way. The ground state's own program gives the stresses. Our own scripts fit the elastic constants to them, and apply the published formulas.", "caveats": ["The ground state's runs didn't search the filling of the open d or f shell, so a state of lower energy, perhaps with a gap, may have been missed."]}, "structure": {"origin_choice": 2, "cell": {"a": 10.387}, "sites": [["Cd", "16c", 0, 0, 0], ["Re", "16d", 0.5, 0.5, 0.5], ["O", "8a", 0.125, 0.125, 0.125], ["O", "48f", 0.4346, 0.125, 0.125]], "relaxed_in": "rVV10", "starting_structure": "a measured one from the Crystallography Open Database"}, "values": {"longitudinal_sound_speed_of_a_polycrystal_in_km/s": null, "shear_sound_speed_of_a_polycrystal_in_km/s": null, "Debye_mean_of_the_sound_speeds_in_km/s": null, "highest_sound_speed_in_any_direction_in_km/s": null, "lowest_sound_speed_in_any_direction_in_km/s": null, "acoustic_impedance_of_a_polycrystal_in_MRayl": null, "Debye_temperature_from_the_elastic_constants_in_K": null, "least_lattice_thermal_conductivity_at_300_K_by_Cahill's_model_in_W/(m_K)": null, "lattice_thermal_conductivity_at_300_K_by_Slack's_formula_in_W/(m_K)": null}, "notes_on_the_results": {"notes": ["Sound, from the elastic constants by VASP's rVV10: not settled. A strained cell lies 1.4 meV per atom lower than it would if its stress were linear in the strain, so the stresses give no reliable elastic constants. That can happen where a strain lets an open shell's orbitals or spins settle into another state, or where the crystal is near an instability."]}, "run_times": {"this_calculation": ["The learned potential PET-OMat, finite-difference Hessian to precondition DFT's relaxation, 3 runs (22 atoms): 11 to 12 s each on 4 vCPUs (AMD EPYC), summing to 34 s.", "VASP, rVV10 relaxation in a fixed cell for the elastic constants, 3 runs (22 atoms, 8×8×8 k-mesh, spin-polarised): from 13 min (2 steps) to 99 min (8 steps) on 32 vCPUs (AMD EPYC), summing to 3.1 h.", "VASP, rVV10 single point for the elastic constants (22 atoms, 8×8×8 k-mesh, spin-polarised): 5.1 min on 32 vCPUs (AMD EPYC).", "Together these used 101 vCPU-hours."]}}